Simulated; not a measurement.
{"property": "migration barrier, by several methods", "host": "CdTe", "host_structure": "zinc-blende", "defect": "interstitial C", "charge": 0, "unpaired_electrons": 2, "definition": "The highest point of the lowest path that was found on which the guest can travel without end in at least one direction, counted from the defect's lowest form (a form is a relaxed local minimum), at a fixed charge and spin. As for diffusion in equilibrium, the path needn't pass through that form, though a guest that starts there has to get out of it first. The guest may take a host atom's site while that atom stays beside it (within 3.3 Å for the lowest form, unless the path has a lower one, and about 4.7 Å on the way, or 0.3 Å more in the larger cell). It leaves out the energy to form the defect, and any trapping at others. That path is r²SCAN's, for travel in all three dimensions. A rough first look in r²SCAN tried the charges +4, +2, 0 and −2. This one was taken as the lowest of those over part of the gap. It needn't be the stable one at a given Fermi level.", "in_every_method": "The structures are r²SCAN's, in fixed supercells on the host's r²SCAN lattice, and the other methods' values are at those. A method shares the doubts of those that it builds on. There is no zero-point, thermal or spin–orbit term, and the two functionals have no added dispersion term. The number of unpaired electrons is held.", "check_against_measurements": "Only the two functionals were set against measurements of anything like this defect. The search can miss a lower form or path, which no later method would mend, and a measured barrier can include trapping or be along a harder direction.", "methods": [{"method": "r²SCAN", "program": "dft", "how": "Plane-wave PAW DFT, on the host's r²SCAN lattice, with the supercell fixed and all atoms free. Forms were relaxed from many starts and joined by climbing-image elastic bands, in r²SCAN at 420 eV, in 64 sites with 2×2×2 k-points. The search then went on from its low forms and hops in 128 sites with one mean-value k-point. In all it took 162 relaxations and 108 bands in r²SCAN. r²SCAN's barrier is from single points on the deciding structures, at 520 eV with 2×2×2 k-points. Those runs were made earlier, and aren't among the times below.", "known_error": "It missed 10 loosely measured barriers of interstitials, most in nitrides, by 0.43 eV on average (at worst 1.15 too low).", "doubts": ["Some of these results are doubtful; see the notes after them."], "barrier_eV": 0.98, "notes_on_the_results": {"doubts": ["If the spin changes on the way, to 0 unpaired electrons, the barrier in r²SCAN could be as low as 0.78 eV. The crossing between the spins wasn't calculated.", "If the spin changes on the way, to 0 unpaired electrons, the barrier in HSE06 could be as low as 0.80 eV. The crossing between the spins wasn't calculated. That was in the earlier runs, in which HSE06 also relaxed the structures."]}}, {"method": "HSE06", "program": "dft", "how": "r²SCAN's value, plus the change from r²SCAN to HSE06 in self-consistent single points, in 64 sites at 520 eV with 2×2×2 k-points.", "known_error": "With its own structures it did about as well as r²SCAN on those.", "doubts": ["Some of these results are doubtful; see the notes after them."], "barrier_eV": 1.12, "notes_on_the_results": {"doubts": ["In earlier runs, with structures that HSE06 relaxed itself, its barrier was 1.00 eV, so r²SCAN's may not suit this or the later methods."]}}, {"method": "RPA+ on r²SCAN's orbitals", "program": "dft", "how": "r²SCAN's value, plus the change from r²SCAN to exact exchange with random-phase correlation and a local short-range correction, evaluated once on r²SCAN's orbitals. That is for the whole cell of 64 sites at 500 eV, without the cores' correlation, at the one k-point (½, ½, 0).", "known_error": "It wasn't checked on this sort of defect, and was no nearer than r²SCAN to other guests' measured barriers. Another k-point moved its change by up to 0.24 eV in a test with a small gap, and by 0.03 or less in four others.", "barrier_eV": 0.98, "each_run_with_its_scf": ["53.6 minutes on 60 vCPUs, with 56 GiB", "85.9 minutes on 60 vCPUs, with 56 GiB"]}, {"method": "RPA+ on HSE06's orbitals", "program": "dft", "how": "HSE06's value, plus the change from HSE06 to exact exchange with random-phase correlation and a local short-range correction, evaluated once on HSE06's orbitals. That is for the whole cell of 64 sites at 500 eV, without the cores' correlation, at the one k-point (½, ½, 0).", "known_error": "It wasn't checked on this sort of defect, and was no nearer than r²SCAN to other guests' measured barriers. Other k-points moved its change by up to 0.05 eV in five hops in Si and Ge.", "barrier_eV": 1.0, "each_run_with_its_scf": ["147.7 minutes on 60 vCPUs, with 70 GiB", "149.8 minutes on 60 vCPUs, with 70 GiB"]}, {"method": "CCSD(T) embedded in RPA+", "program": "dft", "how": "The value in RPA+ on HSE06's orbitals, plus the change when coupled cluster with singles, doubles and perturbative triples replaces it for a region around the defect, in the same cell and at the same k-point. It keeps about 8 to 11 virtual natural orbitals for each occupied one, with an MP2 correction for more. The rest of the crystal stays in RPA+.", "known_error": "It wasn't checked on this sort of defect, and was no nearer than r²SCAN to other guests' measured barriers. A larger region or more virtual orbitals moved it by up to 0.03 eV in five simple closed-shell hops.", "why_null": "It wasn't run, since a region of whole shells, with all the nearest neighbours of the atoms that change, would have over about 33 occupied orbitals, the limit that was set for these machines' memory.", "barrier_eV": null}], "structures": {"about": "r²SCAN's places in the smaller cell, in Å, of the atoms near the change, at the minimum and then at the saddle, where like atoms are paired by nearness. The saddle needn't lie beside the minimum, so the arrows needn't show a single hop, and an atom's periodic image may be nearer to the guest than the place that is shown.", "unit_cell_ang": [[6.557, 0.0, 0.0], [0.0, 6.557, 0.0], [0.0, 0.0, 6.557]], "supercell_ang": [[0.0, 0.0, 13.115], [13.115, 0.0, 0.0], [0.0, 13.115, 0.0]], "atoms": ["C 0.00 0.00 0.00 → 0.88 -0.89 -1.99", "Cd 1.46 -1.47 -0.77 → 1.65 -1.67 0.09", "Cd -1.47 1.46 -0.79 → -0.70 0.69 -1.35", "Te -0.03 0.02 2.03 → -0.08 0.07 1.39", "Te 3.33 0.04 -2.26 → 3.11 -0.02 -2.22", "Te -0.05 -3.34 -2.26 → 0.01 -3.13 -2.22", "Te 3.13 -3.14 0.99 → 3.41 -3.42 1.20", "Te -3.34 -0.05 -2.26 → -3.29 -0.04 -2.22", "Te 0.04 3.33 -2.26 → 0.03 3.28 -2.22", "Te -3.14 3.13 0.99 → -3.08 3.07 0.88"]}, "run_times": ["r²SCAN single point, in the DFT code, 2 runs (65 atoms): 118 to 120 s each on 16 vCPUs (AMD EPYC).", "HSE06 single point, in the DFT code, 2 runs (65 atoms): 1,022 to 1,118 s each on 16 vCPUs (AMD EPYC).", "RPA+ single point on r²SCAN's orbitals, in the DFT code, 2 runs (65 atoms): 3,217 to 5,153 s each on 60 vCPUs (AMD EPYC, Intel Xeon).", "RPA+ single point on HSE06's orbitals, in the DFT code, 2 runs (65 atoms): 8,862 to 8,991 s each on 60 vCPUs (Intel Xeon)."]}